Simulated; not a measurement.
{"formula": "SrAuGa2Ge", "space_group": "Imm2", "property": "orbital make-up of the electronic states", "method": {"name": "r²SCAN, with Löwdin's projections of the states", "program": "our DFT code", "known_error": "In our tests on 61 crystals, our DFT code and VASP agreed within 0.05 eV on a centre and 1 point on a share nine times in ten, but another choice of orbitals often changes a share by 10 to 60% of itself, and typically moves a centre by 0.1 eV, or by 0.3 for an early metal's d and 0.7 for a metal's p."}, "notes": ["Our DFT code projects the states on free atoms' orbitals, made orthogonal by Löwdin's method, and our own script averages over energy, so counts and shares are approximate.", "A shell's centre is the mean energy of the middle 80% of its filled states, over all its element's atoms, and its marks are the means around their 10% and 90% points. Its count includes its share of the bonds, so a formally empty shell has one too.", "Energies are from the Fermi level, and states are counted down to −12 eV, or −17 for Ga 4s, Ga 4p, Ge 4s and Ge 4p. A shell may have gaps between its marks, so its centre is a mean and needn't be a level. Weight in a distant band can pull a mark far out, and the centre too.", "Densities of states are of both spins, and are converged to about 5%, except beside narrow peaks and in dips. Those at the Fermi level are averaged over about 0.1 eV, so beside a steep edge they take in its tail.", "The rest of the states lies in shells that aren't named, such as most elements' outer s, or in no orbital, as between the atoms. Most metals' empty p shells aren't projected on, so their neighbours' counts and shares take in part of that weight.", "The empty d shell of Sr is projected on for the shares, and not for the counts.", "The d shell of Sr is wide enough to take in part of the neighbours' states, so its weight at the Fermi level can be too high.", "These states are calculated without spin–orbit coupling, which would split Au 5d."], "values": {"filled_shells": {"Au 5d": {"electrons_per_atom": 9.6, "centre_eV": -5.25, "lower_mark_eV": -6.4, "upper_mark_eV": -3.8}, "Ga 4s": {"electrons_per_atom": 1.3, "centre_eV": -6.18, "lower_mark_eV": -9.9, "upper_mark_eV": -1.6}, "Ga 4p": {"electrons_per_atom": 2.3, "centre_eV": -3.31, "lower_mark_eV": -8.5, "upper_mark_eV": -0.6}, "Ge 4s": {"electrons_per_atom": 1.5, "centre_eV": -8.23, "lower_mark_eV": -10.7, "upper_mark_eV": -2.3}, "Ge 4p": {"electrons_per_atom": 2.9, "centre_eV": -3.24, "lower_mark_eV": -7.3, "upper_mark_eV": -0.6}}, "states_at_the_fermi_level_per_eV_per_atom": 0.32, "mean_states_per_eV_per_atom_in_ranges_from_the_fermi_level": {"−1.5 to 0 eV": 0.4, "−0.3 to 0 eV": 0.34, "0 to 0.3 eV": 0.3, "0 to 1.5 eV": 0.27}, "shares_at_the_fermi_level_percent": {"Ga 4p": 41, "Sr 4d": 18, "Ge 4p": 17, "Ga 4s": 7, "Au 5d": 5, "Ge 4s": 4, "the rest": 7}, "states_at_the_fermi_level_per_eV_per_atom_of_its_element": {"Sr 4d": 0.28, "Au 5d": 0.086, "Ga 4s": 0.056, "Ga 4p": 0.33, "Ge 4s": 0.07, "Ge 4p": 0.27}}, "structure": {"cell": {"a": 4.42, "b": 4.508, "c": 10.748}, "sites": [["Sr", "2a", 0, 0, 0], ["Au", "2a", 0, 0, 0.3772], ["Ga", "2a", 0, 0, 0.6136], ["Ga", "2b", 0, 0.5, 0.7475], ["Ge", "2b", 0, 0.5, 0.249]], "relaxed_in": "r²SCAN", "starting_structure": "a calculated one from the Alexandria database"}, "ground_state": {"method": "r²SCAN", "program": "our DFT code", "energy_above_hull_meV_per_atom": 25, "magnetic_order": "none"}, "notes_on_the_results": {"notes": ["Within 1.5 eV of the Fermi level the density of states, per eV and atom and averaged over about 0.1 eV, is highest (0.45) at −1.30 eV. Within 1.5 eV of the Fermi level it is lowest (0.20) at +1.45 eV."]}, "run_times": {"this_property": ["Our DFT code, r²SCAN single point with density of states, 2 runs (5 atoms, 9×9×9 k-mesh, 16×16×16 k-mesh for the density of states): 30 to 33 s each on 16 vCPUs (AMD EPYC).", "Of these, the runs added for the analysis of the shells (methods run: r²SCAN) used 8.8 vCPU-minutes.", "Of these, the runs added for the analysis of the Fermi level (methods run: r²SCAN) used 8.0 vCPU-minutes.", "A calculation may also rest on runs that weren't added for it."]}}